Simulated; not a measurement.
{"formula": "In5Se", "space_group": "P4/mmm", "property": "plasma frequency and Fermi velocity", "method": {"name": "r²SCAN", "program": "The DFT code and BoltzTraP2 26.3.1", "known_error": "In our tests on 28 metals, its plasma frequencies missed the measured ones by 13% in the median and were mostly too high, most of all in the magnets Fe and FeSn, at 1.7 and 2.6 times the measured."}, "notes": ["BoltzTraP2 interpolated the bands from 840 irreducible k-points. The sums over the Fermi surface are at 300 K, without spin–orbit coupling. The plasma frequency is Drude's, unscreened. All electrons are taken to have one mean free path λ, which isn't calculated. Correlations that make electrons heavier are left out."], "values": {"plasma_frequency_eV": 5.11, "rms_fermi_velocity_1e5_m_per_s": 8.6, "resistivity_times_mean_free_path_1e-16_ohm_m2": 17.7, "lowest_plasma_frequency_eV": 4.02, "highest_plasma_frequency_eV": 5.58, "resistivity_times_mean_free_path_along_best_axis_1e-16_ohm_m2": 14.9, "resistivity_times_mean_free_path_along_worst_axis_1e-16_ohm_m2": 28.9}, "structure": {"cell": {"a": 3.553, "c": 12.467}, "sites": [["In", "1a", 0, 0, 0], ["In", "2g", 0, 0, 0.3594], ["In", "2h", 0.5, 0.5, 0.1706], ["Se", "1d", 0.5, 0.5, 0.5]], "relaxed_in": "r²SCAN", "starting_structure": "a calculated one from the Alexandria database"}, "ground_state": {"method": "r²SCAN", "program": "dft", "energy_above_hull_meV_per_atom": 129, "magnetic_order": "none"}, "notes_on_the_results": {"notes": ["The plasma frequency is 5.58 eV in the ab plane and 4.02 along c, with a root mean square of 5.11. On their own k-mesh, these sums have 0.35 states per eV and atom at the Fermi level.", "The resistivity times λ is 14.9 × 10⁻¹⁶ Ω m² in the ab plane and 28.9 along c, with a harmonic mean of 17.7."]}, "run_times": {"this_property": ["r²SCAN single point with band energies, 2 runs (6 atoms, 288 k-points): 12 s (bands at 60 k-points) and 22 s (bands at 140 k-points) on 4 vCPUs (AMD EPYC).", "r²SCAN single point with band energies, 5 runs (6 atoms, 288 k-points): from 7 s (bands at 315 k-points) to 13 s (bands at 320 k-points) on 16 vCPUs (AMD EPYC), summing to 55 s.", "BoltzTraP2, band interpolation and Boltzmann transport, 4 runs (6 atoms, 7 bands): from 10 s (315 irreducible k-points) to 14 s (140 irreducible k-points) on 4 vCPUs (AMD EPYC), summing to 48 s.", "Together these used 20 vCPU-minutes."]}}